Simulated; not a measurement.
{"formula": "Y4SnTe3", "space_group": "I4/mmm", "property": "surface energy and work function", "of": {"face": "(1 0 1)", "termination": "half a plane of YTe, with YTe at 1.40 Å and YSn at 2.75 Å beneath it as cut"}, "method": {"name": "r²SCAN+rVV10 on a slab", "program": "dft", "known_error": "In our r²SCAN tests, work functions were 0.2 eV too low on average and up to 0.7 (37 faces of 16 crystals), and five elements' mean surface energies within 21% of measurement; compounds' are untested."}, "notes": ["The surface stress is rough: in our test on one face of a metal, it went from 0.8 to 1.9 N/m with the mesh and the thickness.", "The cut leaves half of one plane on each side, and a face that ends in a whole plane can have very different values.", "The cut breaks 11.8 Y–Te (3.08 to 3.19 Å) and 2.4 Y–Sn (3.08 Å) bonds per nm², for the two new faces together.", "The slab is bare and stoichiometric. A learned potential (PET-OMat) chose its cut and starting positions, from which r²SCAN+rVV10 relaxed it. A reconstruction may have been missed, and no other thickness was tried.", "The values leave out spin–orbit coupling."], "structure": {"cell": {"a": 6.15, "c": 12.377}, "sites": [["Y", "4c", 0, 0.5, 0], ["Y", "4e", 0, 0, 0.2422], ["Sn", "2a", 0, 0, 0], ["Te", "2b", 0, 0, 0.5], ["Te", "4d", 0, 0.5, 0.25]], "relaxed_in": "r²SCAN+rVV10", "starting_structure": "a calculated one from the Alexandria database", "slab": {"atoms": 48, "thickness_A": 16.5, "surface_cell": {"a": 6.15, "b": 13.82, "gamma": 90.0}}}, "values": {"surface_energy_J_per_m2": 0.88, "work_function_eV": 2.98, "tensile_surface_stress_averaged_over_directions_N_per_m": 0.9, "outer_atoms_move_out_from_slab_middle_A": {"Te": 0.17, "Y": -0.34}}, "ground_state": {"method": "r²SCAN+rVV10", "program": "dft", "energy_above_hull_meV_per_atom": 0, "magnetic_order": "none"}, "notes_on_the_results": {"notes": ["Another cut of this face gives 0.88 J/m², as the mean of its two sides."]}, "run_times": {"this_property": ["The learned potential PET-OMat, first guess at the structure, which DFT may not use (8 atoms): 11 s on 4 vCPUs (AMD EPYC).", "The learned potential PET-OMat, screening and relaxations of candidate slabs, 3 runs (at most 112 atoms): from 28 s (1 face) to 63 s (12 faces) on 16 vCPUs (Intel Xeon), summing to 2.2 min.", "r²SCAN+rVV10 relaxation in a fixed cell, 4 runs (cell with vacuum, 4 steps): from 42 s (24 atoms, 36 k-points) to 76 s (48 atoms, 18 k-points) on 16 vCPUs (Intel Xeon), summing to 3.7 min.", "r²SCAN+rVV10 single point, 8 runs: from 23 s (8 atoms, 972 k-points) to 94 s (48 atoms, 36 k-points, cell with vacuum) on 16 vCPUs (Intel Xeon), summing to 6.9 min.", "Together these used 3.4 vCPU-hours.", "These runs were for 4 cuts of its faces together."]}}